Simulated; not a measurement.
{"formula": "YMg4Pt15", "space_group": "P4/mmm", "property": "electric field gradients and quadrupole couplings", "method": {"name": "r²SCAN", "program": "dft", "known_error": "These runs use's own PAW data, which differ from the ground state's."}, "notes": ["The gradients are for atoms at rest. Vzz is the tensor's principal value of largest size. A coupling is the size of eQVzz/h, for the isotope's tabulated quadrupole moment Q (Stone, IAEA, INDC(NDS)-0833, 2021). A site's number counts its element's sites in the structure's order.", "Spin–orbit coupling is left out, which can move the gradients at and beside Pt. In our tests it moved some heavy elements' by next to nothing, and Bi's in Bi₂Se₃ by over half."], "caution": "Some of these results are doubtful; see the notes after them.", "values": {"sites": {"Y": {"Vzz_1e21_V_per_m2": -0.29, "asymmetry": 0.0}, "Mg1": {"Vzz_1e21_V_per_m2": -0.09, "asymmetry": 0.0, "isotope": "25Mg", "quadrupole_coupling_size_MHz": 0.412, "highest_NQR_line_MHz": 0.124}, "Mg2": {"Vzz_1e21_V_per_m2": -0.04}, "Pt1": {"Vzz_1e21_V_per_m2": -19.4, "asymmetry": 0.0, "Vzz_axis": "along c"}, "Pt2": {"Vzz_1e21_V_per_m2": -7.33, "asymmetry": 0.19, "Vzz_axis": "at right angles to c"}, "Pt3": {"Vzz_1e21_V_per_m2": -3.11, "asymmetry": 0.0, "Vzz_axis": "along c"}, "Pt4": {"Vzz_1e21_V_per_m2": -5.93, "asymmetry": 0.0, "Vzz_axis": "along c"}, "Pt5": {"Vzz_1e21_V_per_m2": -7.7, "asymmetry": 0.42, "Vzz_axis": "at right angles to c"}, "Pt6": {"Vzz_1e21_V_per_m2": -5.99, "asymmetry": 0.41, "Vzz_axis": "at right angles to c"}}}, "structure": {"cell": {"a": 3.97, "c": 19.763}, "sites": [["Y", "1a", 0, 0, 0], ["Mg", "2g", 0, 0, 0.2061], ["Mg", "2g", 0, 0, 0.4016], ["Pt", "1c", 0.5, 0.5, 0], ["Pt", "2e", 0, 0.5, 0.5], ["Pt", "2h", 0.5, 0.5, 0.2054], ["Pt", "2h", 0.5, 0.5, 0.4018], ["Pt", "4i", 0, 0.5, 0.1078], ["Pt", "4i", 0, 0.5, 0.3035]], "relaxed_in": "r²SCAN", "starting_structure": "a guess, made by putting other elements into another crystal's structure, and relaxing or resizing it with learned potentials"}, "ground_state": {"method": "r²SCAN", "program": "dft", "energy_above_hull_meV_per_atom": 9, "magnetic_order": "none"}, "notes_on_the_results": {"notes": ["At Pt2, a coarser mesh of k-points changes the gradient by 8%.", "At Pt3, a coarser mesh of k-points changes the gradient by 7%.", "At Pt5, a coarser mesh of k-points changes the gradient by 6%.", "At Pt6, a coarser mesh of k-points changes the gradient by 8%.", "By Löwdin's projections in the DFT code, Pt1's d orbitals hold 9.03 electrons, and dxy + dx²−y² − (dxz + dyz)/2 − dz² is +0.05, with z along the axis of Vzz; Pt2's d orbitals hold 9.10 electrons, and dxy + dx²−y² − (dxz + dyz)/2 − dz² is +0.14, with z along the axis of Vzz; Pt5's d orbitals hold 9.05 electrons, and dxy + dx²−y² − (dxz + dyz)/2 − dz² is +0.11, with z along the axis of Vzz. These counts move charge from anions to cations, so they compare only between sites with like neighbours, and to about 0.03 electron. A positive imbalance makes Vzz more positive, but uneven p orbitals, which aren't counted, often outweigh it.", "The gradient at Pt1, Pt2, Pt3, Pt4, Pt5 and Pt6 is what is left of large parts that cancel.", "At Y, Mg1 and Mg2, a coarser mesh of k-points may change the gradient by up to a quarter, or by 0.04 × 10²¹ V/m² where it is small.", "We haven't compared a gradient at Pt1, Pt2, Pt3, Pt4, Pt5 and Pt6 with measurement, so the known error doesn't cover it.", "At Mg2 the asymmetry comes out as 0.00, and 25Mg's coupling and highest NQR line as 0.179 and 0.054 MHz. Only Vzz is given as a value, and it shows only that the gradient is near zero, since in a metal so small a one may be mostly the k-mesh's noise."]}, "run_times": {"this_property": ["r²SCAN single point with electric field gradients (20 atoms, 676 k-points): 2.1 min on 4 vCPUs (Intel Xeon).", "r²SCAN single point with electric field gradients on a coarser k-mesh as a check (20 atoms, 324 k-points): 94 s on 4 vCPUs (Intel Xeon).", "r²SCAN single point (20 atoms, 676 k-points): 23 s on 16 vCPUs (AMD EPYC).", "Together these used 21 vCPU-minutes."]}}